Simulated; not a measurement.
{"material": "amorphous Al₁O₀.₃₃N₀.₇₈ on monolayer WS₂", "family": "amorphous insulators on monolayer channels", "design": {"channel": "WS2", "host": "Al", "guest": null, "share": 0.4, "nitrogen": 0.7}, "what": "one periodic stack of amorphous Al₁O₀.₃₃N₀.₇₈ and monolayer WS₂, with two interfaces", "formula": "Al72W12H8N58O25S24", "method": "A stack is periodic, with one perfect trigonal prismatic sheet of 12 formula units between the two faces of a film of the insulator. The film was melted and quenched alone by the learned potential PET-MAD, with every mass set to 25 u, and four hydrogens on each face, which extra anions balance (two H₂O in an oxide). Restraints kept it within 21 Å, the anions apart, and each hydrogen on an anion near its face. That potential, with D3's dispersion, laid the sheet on the film and set the stack's height. Then r²SCAN+rVV10 relaxed its atoms for up to about eight steps at Γ, and r²SCAN at one other k-point lined up the sheet and the film's middle by the potentials at their atoms. The insulator's edges are medians over 6 cells of the glass alone, which PET-MAD quenched and r²SCAN relaxed. They are from PBE0 with 1/ε∞ of exact exchange, in one snapshot of PET-MAD's zero-point and 300 K vibrations. The sheet is cut from the 2H crystal, as r²SCAN+rVV10 relaxes that. Its edges are the free sheet's in HSE06, each moved as spin–orbit coupling moves r²SCAN's. The code is our DFT code, but for the crystal, the spin–orbit shifts and the glass's ε∞, which are VASP's.", "check_against_measurements": {"summary": "This method failed its check, against 20 barriers for holes by photoemission on MoS₂ and WS₂ of one or more layers. A change of insulator was 1.31 eV off (root mean square), where 0.5 was allowed and predicting no change gives 1.28. The values were 1.0 eV off, and the worst, one each of TiO₂ and ZnO, 2.5 eV. Three changes of channel on silica were 0.95 eV off, against 0.57. Six conduction edges by internal photoemission were from 0.4 eV too low to 1.4 eV too high. These figures are from before hydrogen was tethered to the anions in the melt. The channel's gap, which the barrier for electrons subtracts, is unchecked, as are the density, the permittivity and the bonds.", "properties": {}}, "caveats": ["The barriers rest on the dipoles of the film's faces, which the potential and the assumed amount of hydrogen set, and the standard errors leave that out. The potential feels no long-range field, and nothing keeps a film unpolarised. So a stack's barriers are for the film's middle, between faces whose own can differ by 2 eV. An insulator that is grown on a sheet may meet it quite differently, and its screening of the sheet's gap isn't included.", "A stack has a gap if r²SCAN gives it over 0.3 eV at its one k-point. The others are averaged in, and the mean is unsound if they are the majority.", "By our own rule, a cell is partly crystallised if its cations' strongest Bragg peak is over half a perfect crystal's. Glassy ones have 0.15 to 0.4 of it, and some lie between.", "The hybrid's gaps of these glasses can miss those of real films by about 2 eV either way. Silica's is 9.9 eV against a measured 8.9 (Afanas'ev and Stesmans, 2000).", "The quick quench leaves defects in some films, such as molecules of water, or silicon with under four anions."], "this_stack": {"electron_barrier_ev": 1.14, "hole_barrier_ev": 1.135, "r2scan_gap_at_one_k_point_ev": 1.654}, "mean_of_all_stacks": {"electron_barrier_ev": 1.183, "hole_barrier_ev": 1.091, "percent_with_a_gap": 100.0}, "partly_crystallised": false, "strongest_bragg_peak_of_the_cations": 0.411, "closest_pair_across_without_hydrogen": {"atoms": "S–O", "angstrom": 2.87}, "hydrogens_on_no_anion": 0, "quench_ps": 14.7, "structure_from_learned_potential": {"lattice_angstrom": [[10.97, 0.0, 0.0], [-5.485, 9.5, 0.0], [0.0, 0.0, 26.519]], "sites_fractional": [["W", 0.1472, 0.6661, 0.0533], ["S", 0.8147, 0.3332, 0.9939], ["S", 0.8133, 0.3331, 0.1119], ["W", 0.3136, 0.9997, 0.0539], ["S", 0.9811, 0.6672, 0.9943], ["S", 0.9792, 0.6648, 0.1117], ["W", 0.1467, 0.1677, 0.0542], ["S", 0.8139, 0.8332, 0.9945], ["S", 0.8127, 0.8329, 0.1125], ["W", 0.3138, 0.4998, 0.0535], ["S", 0.981, 0.1665, 0.9946], ["S", 0.9794, 0.1668, 0.1128], ["W", 0.4812, 0.8331, 0.0528], ["S", 0.1469, 0.4989, 0.9947], ["S", 0.1472, 0.5003, 0.1124], ["W", 0.48, 0.3325, 0.0532], ["S", 0.1448, 0.0005, 0.9965], ["S", 0.1466, 0.0002, 0.1124], ["W", 0.6467, 0.6665, 0.0532], ["S", 0.3131, 0.3325, 0.9947], ["S", 0.315, 0.3342, 0.1126], ["W", 0.8136, 0.9999, 0.0534], ["S", 0.48, 0.6657, 0.9941], ["S", 0.4805, 0.667, 0.1123], ["W", 0.6472, 0.1661, 0.0527], ["S", 0.3137, 0.8343, 0.9949], ["S", 0.3152, 0.8327, 0.1116], ["W", 0.8139, 0.4991, 0.0528], ["S", 0.4789, 0.1653, 0.9943], ["S", 0.481, 0.1663, 0.1122], ["W", 0.979, 0.8322, 0.0539], ["S", 0.647, 0.4997, 0.9942], ["S", 0.6476, 0.4994, 0.1119], ["W", 0.9802, 0.3328, 0.0535], ["S", 0.6477, 0.9995, 0.9938], ["S", 0.6466, 0.0001, 0.1119], ["Al", 0.5368, 0.6947, 0.3628], ["Al", 0.7122, 0.4082, 0.8212], ["Al", 0.3873, 0.9822, 0.4581], ["O", 0.3285, 0.3654, 0.4169], ["Al", 0.3505, 0.1549, 0.7174], ["N", 0.3803, 0.9755, 0.2959], ["Al", 0.9481, 0.7335, 0.8162], ["N", 0.6919, 0.6298, 0.2367], ["N", 0.2553, 0.6789, 0.8844], ["N", 0.8467, 0.9626, 0.7469], ["N", 0.9987, 0.2629, 0.4214], ["Al", 0.0513, 0.5085, 0.6024], ["N", 0.4039, 0.335, 0.7391], ["N", 0.8143, 0.5939, 0.3224], ["Al", 0.5626, 0.9162, 0.6294], ["N", 0.5499, 0.8991, 0.7027], ["Al", 0.4112, 0.3492, 0.8139], ["N", 0.8895, 0.3121, 0.3076], ["O", 0.6225, 0.9541, 0.379], ["Al", 0.9604, 0.0782, 0.423], ["N", 0.3911, 0.8922, 0.6025], ["Al", 0.6801, 0.5542, 0.5336], ["Al", 0.3253, 0.3721, 0.3435], ["Al", 0.5768, 0.9119, 0.8338], ["N", 0.4983, 0.4385, 0.5118], ["N", 0.2118, 0.827, 0.4983], ["Al", 0.5378, 0.6358, 0.2687], ["O", 0.5616, 0.1588, 0.3679], ["N", 0.0362, 0.8651, 0.3083], ["O", 0.7606, 0.0152, 0.858], ["N", 0.1862, 0.8425, 0.209], ["N", 0.3677, 0.6657, 0.534], ["N", 0.002, 0.7075, 0.4145], ["Al", 0.0001, 0.6997, 0.3442], ["N", 0.2547, 0.1944, 0.542], ["O", 0.0223, 0.4908, 0.7274], ["O", 0.3719, 0.6111, 0.2551], ["O", 0.2205, 0.6165, 0.6274], ["Al", 0.3263, 0.6079, 0.8361], ["Al", 0.8409, 0.4417, 0.5291], ["N", 0.8164, 0.7775, 0.8334], ["Al", 0.0428, 0.0866, 0.7469], ["N", 0.9025, 0.5476, 0.8299], ["Al", 0.6358, 0.6654, 0.811], ["Al", 0.0859, 0.8039, 0.555], ["Al", 0.6108, 0.8781, 0.4472], ["Al", 0.2093, 0.629, 0.725], ["N", 0.9507, 0.0251, 0.611], ["N", 0.5903, 0.4808, 0.8367], ["Al", 0.7703, 0.8308, 0.6121], ["Al", 0.8189, 0.7799, 0.7251], ["O", 0.3725, 0.1811, 0.8349], ["N", 0.6223, 0.4576, 0.4123], ["O", 0.364, 0.4716, 0.5974], ["N", 0.0965, 0.2723, 0.7385], ["N", 0.0657, 0.0924, 0.8223], ["N", 0.6393, 0.3195, 0.761], ["N", 0.2877, 0.4195, 0.8184], ["Al", 0.6004, 0.453, 0.7265], ["N", 0.1768, 0.951, 0.6051], ["N", 0.4946, 0.5251, 0.3279], ["Al", 0.8774, 0.1529, 0.6228], ["Al", 0.967, 0.4812, 0.2761], ["Al", 0.6051, 0.2781, 0.4249], ["Al", 0.8203, 0.8579, 0.5068], ["O", 0.4999, 0.1578, 0.5571], ["N", 0.2927, 0.1842, 0.3418], ["N", 0.6333, 0.6393, 0.7369], ["N", 0.525, 0.9583, 0.4905], ["N", 0.5805, 0.7541, 0.6317], ["N", 0.6952, 0.7247, 0.5497], ["Al", 0.4411, 0.9114, 0.3548], ["Al", 0.0165, 0.4879, 0.7979], ["Al", 0.0025, 0.2753, 0.3469], ["Al", 0.7228, 0.0307, 0.7303], ["O", 0.2026, 0.6145, 0.7916], ["Al", 0.2121, 0.7775, 0.6347], ["O", 0.9526, 0.745, 0.7479], ["N", 0.6074, 0.3339, 0.2978], ["N", 0.3284, 0.5591, 0.7045], ["Al", 0.8401, 0.5964, 0.6354], ["N", 0.1444, 0.86, 0.8175], ["Al", 0.7846, 0.1849, 0.8375], ["N", 0.7985, 0.3694, 0.4028], ["Al", 0.1795, 0.7269, 0.4311], ["Al", 0.7336, 0.2945, 0.3377], ["N", 0.8034, 0.96, 0.4583], ["O", 0.2385, 0.971, 0.9007], ["Al", 0.7618, 0.9632, 0.3412], ["Al", 0.5054, 0.509, 0.4456], ["Al", 0.6286, 0.48, 0.3439], ["Al", 0.0983, 0.278, 0.8154], ["N", 0.1062, 0.0337, 0.4195], ["N", 0.7051, 0.0581, 0.5908], ["Al", 0.1947, 0.0379, 0.8433], ["Al", 0.1433, 0.8666, 0.7466], ["O", 0.8714, 0.4909, 0.2268], ["Al", 0.4967, 0.6534, 0.5735], ["N", 0.0209, 0.6605, 0.6069], ["N", 0.9608, 0.318, 0.8267], ["N", 0.1895, 0.4223, 0.3452], ["N", 0.0401, 0.3482, 0.6326], ["N", 0.1176, 0.6482, 0.3026], ["Al", 0.8289, 0.7556, 0.2912], ["O", 0.814, 0.5604, 0.4908], ["N", 0.4265, 0.168, 0.4542], ["Al", 0.5219, 0.7067, 0.6998], ["Al", 0.5124, 0.134, 0.8103], ["Al", 0.8698, 0.9583, 0.8246], ["Al", 0.3812, 0.8335, 0.5353], ["Al", 0.0945, 0.0295, 0.345], ["Al", 0.0965, 0.0475, 0.5634], ["Al", 0.0706, 0.8758, 0.4565], ["N", 0.1481, 0.0236, 0.7121], ["N", 0.9491, 0.0783, 0.3474], ["O", 0.176, 0.5686, 0.441], ["N", 0.3121, 0.8853, 0.4012], ["Al", 0.2646, 0.5978, 0.3077], ["N", 0.9955, 0.8836, 0.5189], ["Al", 0.2913, 0.1783, 0.4155], ["O", 0.7172, 0.4519, 0.6757], ["Al", 0.2693, 0.8431, 0.8629], ["O", 0.7544, 0.487, 0.5786], ["Al", 0.7297, 0.4861, 0.2558], ["Al", 0.9842, 0.324, 0.7026], ["Al", 0.6361, 0.1091, 0.5368], ["O", 0.6553, 0.0684, 0.7875], ["N", 0.5134, 0.7302, 0.822], ["Al", 0.4447, 0.1645, 0.3182], ["Al", 0.2477, 0.4757, 0.6421], ["O", 0.6666, 0.2467, 0.8542], ["N", 0.7525, 0.2683, 0.5], ["Al", 0.0414, 0.9433, 0.6521], ["O", 0.4512, 0.9655, 0.8475], ["Al", 0.3136, 0.3779, 0.5386], ["Al", 0.4209, 0.9571, 0.7093], ["N", 0.545, 0.6882, 0.4308], ["Al", 0.2849, 0.4068, 0.7446], ["Al", 0.8211, 0.5436, 0.4239], ["O", 0.4038, 0.7343, 0.3432], ["O", 0.2066, 0.3996, 0.4945], ["N", 0.8622, 0.7709, 0.6562], ["Al", 0.1828, 0.411, 0.4243], ["N", 0.4706, 0.1319, 0.6712], ["Al", 0.1857, 0.8401, 0.2759], ["N", 0.2359, 0.8018, 0.7042], ["O", 0.0252, 0.4887, 0.5352], ["N", 0.6876, 0.7961, 0.3115], ["N", 0.7975, 0.1938, 0.6908], ["Al", 0.2, 0.5521, 0.5072], ["Al", 0.8614, 0.2874, 0.4463], ["Al", 0.6694, 0.2668, 0.6958], ["Al", 0.4264, 0.236, 0.5183], ["O", 0.3844, 0.0415, 0.7601], ["Al", 0.3861, 0.0593, 0.6085], ["H", 0.429, 0.9749, 0.263], ["H", 0.2089, 0.9301, 0.1892], ["H", 0.7086, 0.6542, 0.1993], ["H", 0.108, 0.7591, 0.1907], ["H", 0.3099, 0.0353, 0.9238], ["H", 0.2713, 0.6704, 0.9214], ["H", 0.9266, 0.5418, 0.8669], ["H", 0.5909, 0.4956, 0.8749]]}, "structure_after_r2scan": {"lattice_angstrom": [[10.97, 0.0, 0.0], [-5.485, 9.5, 0.0], [0.0, 0.0, 26.519]], "sites_fractional": [["W", 0.1287, 0.6721, 0.0516], ["S", 0.7956, 0.3385, 0.9918], ["S", 0.7939, 0.3383, 0.1104], ["W", 0.2946, 0.0053, 0.0519], ["S", 0.9627, 0.6729, 0.992], ["S", 0.9604, 0.6707, 0.1102], ["W", 0.1278, 0.1734, 0.0522], ["S", 0.7953, 0.8389, 0.9921], ["S", 0.7944, 0.8386, 0.1107], ["W", 0.295, 0.5057, 0.0517], ["S", 0.962, 0.1727, 0.9924], ["S", 0.9605, 0.1723, 0.1111], ["W", 0.4627, 0.8387, 0.051], ["S", 0.1276, 0.5046, 0.9927], ["S", 0.1283, 0.5057, 0.1111], ["W", 0.4611, 0.3386, 0.0513], ["S", 0.1263, 0.0069, 0.9937], ["S", 0.1276, 0.0059, 0.1108], ["W", 0.6285, 0.672, 0.0512], ["S", 0.294, 0.3387, 0.9924], ["S", 0.2959, 0.3399, 0.111], ["W", 0.7952, 0.0056, 0.0514], ["S", 0.4619, 0.6712, 0.992], ["S", 0.4626, 0.6726, 0.1107], ["W", 0.6286, 0.172, 0.051], ["S", 0.2954, 0.8394, 0.9931], ["S", 0.2974, 0.8385, 0.1101], ["W", 0.7951, 0.5048, 0.0509], ["S", 0.461, 0.1719, 0.9923], ["S", 0.4622, 0.1723, 0.1106], ["W", 0.9608, 0.8383, 0.0517], ["S", 0.628, 0.505, 0.9919], ["S", 0.6286, 0.5047, 0.1101], ["W", 0.9612, 0.3388, 0.0518], ["S", 0.629, 0.0055, 0.9917], ["S", 0.6284, 0.0057, 0.1104], ["Al", 0.5407, 0.6951, 0.3624], ["Al", 0.7165, 0.4069, 0.8225], ["Al", 0.3901, 0.9796, 0.4584], ["O", 0.332, 0.3646, 0.4166], ["Al", 0.3558, 0.1538, 0.7182], ["N", 0.3813, 0.9735, 0.2945], ["Al", 0.953, 0.7325, 0.8179], ["N", 0.6971, 0.6307, 0.2363], ["N", 0.2613, 0.6784, 0.8853], ["N", 0.851, 0.9602, 0.7482], ["N", 0.0024, 0.2615, 0.4212], ["Al", 0.0578, 0.5085, 0.6036], ["N", 0.4095, 0.3336, 0.7405], ["N", 0.8171, 0.5922, 0.321], ["Al", 0.5673, 0.9139, 0.6302], ["N", 0.5548, 0.897, 0.7036], ["Al", 0.416, 0.3481, 0.8152], ["N", 0.892, 0.3097, 0.3073], ["O", 0.6272, 0.9544, 0.3789], ["Al", 0.9641, 0.0765, 0.4229], ["N", 0.3955, 0.89, 0.6029], ["Al", 0.6853, 0.5524, 0.5341], ["Al", 0.3285, 0.372, 0.3437], ["Al", 0.5813, 0.9113, 0.8345], ["N", 0.5033, 0.4374, 0.5118], ["N", 0.2177, 0.826, 0.4983], ["Al", 0.5419, 0.6354, 0.2685], ["O", 0.5605, 0.1539, 0.3664], ["N", 0.0385, 0.8631, 0.3087], ["O", 0.7648, 0.0143, 0.8587], ["N", 0.1707, 0.8374, 0.2085], ["N", 0.374, 0.6646, 0.5344], ["N", 0.0036, 0.7033, 0.4145], ["Al", 0.002, 0.6972, 0.3439], ["N", 0.2597, 0.1942, 0.5421], ["O", 0.0272, 0.4893, 0.7277], ["O", 0.3755, 0.6091, 0.2546], ["O", 0.2252, 0.6154, 0.6297], ["Al", 0.3313, 0.6071, 0.8364], ["Al", 0.8483, 0.4415, 0.5305], ["N", 0.8215, 0.7763, 0.8354], ["Al", 0.0472, 0.0849, 0.7477], ["N", 0.9072, 0.5463, 0.8309], ["Al", 0.641, 0.6646, 0.8123], ["Al", 0.0928, 0.8039, 0.5552], ["Al", 0.6145, 0.8766, 0.4476], ["Al", 0.2145, 0.6275, 0.7254], ["N", 0.9542, 0.0218, 0.6112], ["N", 0.5951, 0.4795, 0.8379], ["Al", 0.7757, 0.8285, 0.6132], ["Al", 0.824, 0.7777, 0.726], ["O", 0.3771, 0.1797, 0.8359], ["N", 0.6259, 0.4566, 0.4118], ["O", 0.3689, 0.4704, 0.5981], ["N", 0.1021, 0.271, 0.7395], ["N", 0.07, 0.0909, 0.8227], ["N", 0.6449, 0.3186, 0.762], ["N", 0.2928, 0.4185, 0.8194], ["Al", 0.6057, 0.4512, 0.7275], ["N", 0.1828, 0.9513, 0.6055], ["N", 0.498, 0.5251, 0.3277], ["Al", 0.8821, 0.1515, 0.623], ["Al", 0.9711, 0.4791, 0.2757], ["Al", 0.6034, 0.2746, 0.4226], ["Al", 0.8266, 0.8594, 0.5085], ["O", 0.5037, 0.1557, 0.557], ["N", 0.2957, 0.184, 0.3416], ["N", 0.6389, 0.6375, 0.7382], ["N", 0.5302, 0.9582, 0.4906], ["N", 0.5859, 0.7517, 0.6327], ["N", 0.7001, 0.723, 0.5502], ["Al", 0.445, 0.9133, 0.3544], ["Al", 0.0208, 0.4873, 0.7983], ["Al", 0.0059, 0.2745, 0.3471], ["Al", 0.7279, 0.0289, 0.7311], ["O", 0.2069, 0.6136, 0.7922], ["Al", 0.2185, 0.7769, 0.6357], ["O", 0.9575, 0.744, 0.7494], ["N", 0.6105, 0.3328, 0.2974], ["N", 0.3342, 0.5576, 0.7056], ["Al", 0.8462, 0.5952, 0.6364], ["N", 0.1495, 0.8589, 0.8182], ["Al", 0.7894, 0.1839, 0.838], ["N", 0.7966, 0.3601, 0.4035], ["Al", 0.183, 0.7255, 0.431], ["Al", 0.735, 0.29, 0.337], ["N", 0.8075, 0.9579, 0.4588], ["O", 0.241, 0.9697, 0.9015], ["Al", 0.7658, 0.9626, 0.3413], ["Al", 0.5097, 0.5087, 0.4456], ["Al", 0.6318, 0.4794, 0.3434], ["Al", 0.1033, 0.2771, 0.8157], ["N", 0.1095, 0.0313, 0.4191], ["N", 0.7088, 0.0566, 0.5921], ["Al", 0.1989, 0.0367, 0.8438], ["Al", 0.1477, 0.8651, 0.7474], ["O", 0.8746, 0.4883, 0.2267], ["Al", 0.5028, 0.6523, 0.5742], ["N", 0.028, 0.6617, 0.6079], ["N", 0.9657, 0.317, 0.8267], ["N", 0.1932, 0.4229, 0.3454], ["N", 0.0458, 0.3468, 0.6331], ["N", 0.1206, 0.6469, 0.3022], ["Al", 0.8326, 0.755, 0.2907], ["O", 0.8171, 0.5556, 0.4911], ["N", 0.4296, 0.1662, 0.4541], ["Al", 0.5274, 0.7045, 0.7011], ["Al", 0.5178, 0.133, 0.8112], ["Al", 0.874, 0.9566, 0.8255], ["Al", 0.3873, 0.8326, 0.5357], ["Al", 0.0981, 0.0286, 0.3449], ["Al", 0.1027, 0.0466, 0.5639], ["Al", 0.0725, 0.8733, 0.4562], ["N", 0.1534, 0.0225, 0.7128], ["N", 0.9531, 0.0774, 0.3475], ["O", 0.179, 0.5672, 0.4413], ["N", 0.3154, 0.8837, 0.4012], ["Al", 0.2691, 0.5981, 0.3075], ["N", 0.0017, 0.8834, 0.5191], ["Al", 0.2939, 0.1769, 0.4154], ["O", 0.7231, 0.4503, 0.6766], ["Al", 0.274, 0.8421, 0.8634], ["O", 0.7609, 0.4873, 0.5795], ["Al", 0.7347, 0.4864, 0.2562], ["Al", 0.9896, 0.3223, 0.7035], ["Al", 0.6423, 0.1084, 0.5376], ["O", 0.6594, 0.0679, 0.7881], ["N", 0.5185, 0.7296, 0.8227], ["Al", 0.4464, 0.1635, 0.3167], ["Al", 0.2533, 0.4749, 0.6431], ["O", 0.6718, 0.2456, 0.8552], ["N", 0.765, 0.2676, 0.5032], ["Al", 0.0469, 0.9418, 0.6527], ["O", 0.4561, 0.965, 0.8488], ["Al", 0.3186, 0.3777, 0.539], ["Al", 0.4266, 0.9561, 0.7105], ["N", 0.5475, 0.6874, 0.4303], ["Al", 0.2907, 0.4055, 0.7457], ["Al", 0.8232, 0.5377, 0.4245], ["O", 0.4091, 0.7362, 0.3421], ["O", 0.2109, 0.3982, 0.4946], ["N", 0.8682, 0.7692, 0.6572], ["Al", 0.1863, 0.4098, 0.4245], ["N", 0.4761, 0.1303, 0.6721], ["Al", 0.1864, 0.8381, 0.2755], ["N", 0.2415, 0.8014, 0.7052], ["O", 0.0335, 0.4918, 0.5364], ["N", 0.6914, 0.7955, 0.3114], ["N", 0.8033, 0.1922, 0.6915], ["Al", 0.2057, 0.5514, 0.5074], ["Al", 0.863, 0.281, 0.4474], ["Al", 0.6746, 0.2651, 0.6968], ["Al", 0.4313, 0.2352, 0.5183], ["O", 0.3901, 0.0405, 0.7611], ["Al", 0.3921, 0.0582, 0.609], ["H", 0.4311, 0.973, 0.2619], ["H", 0.1819, 0.9227, 0.1899], ["H", 0.7117, 0.6538, 0.1988], ["H", 0.0875, 0.7511, 0.1933], ["H", 0.3176, 0.0386, 0.9218], ["H", 0.2942, 0.6832, 0.9213], ["H", 0.9319, 0.5393, 0.8677], ["H", 0.5957, 0.4949, 0.876]]}, "definitions": "The barrier for holes is the channel's valence edge less the insulator's, and that for electrons is the insulator's conduction edge less the channel's. By our own rule, the glass's valence edge passes over one filled level for every 20 anions, which in oxides usually puts it 0.2 to 0.7 eV under the highest, and with nitrogen can put it further. Its conduction edge passes over up to as many empty levels that are spread over fewer than ten atoms.", "run_times": ["r²SCAN and HSE06 on the channel in our DFT code, 2 runs (3 to 12 atoms): 22 to 28 s each on 16 vCPUs (AMD EPYC, Intel Xeon).", "melt, quench and vibrations of the glass with PET-MAD, 6 runs (135 atoms): 2,981 to 3,969 s each on 4 vCPUs (AMD EPYC).", "r²SCAN relaxation of the glass in our DFT code, 6 runs (135 atoms): 101 to 313 s each on 16 vCPUs (AMD EPYC, Intel Xeon).", "levels of the glass in our DFT code, once with HSE06 and twice with dielectric-dependent PBE0, 6 runs (135 atoms): 125 to 267 s each on 16 vCPUs (AMD EPYC).", "melt and quench of the film with PET-MAD, 16 runs (163 atoms): 945 to 3,179 s each on 4 vCPUs (AMD EPYC, Intel Xeon).", "relaxation of the sheet on the film with PET-MAD and D3, 16 runs (199 atoms): 283 to 2,265 s each on 4 vCPUs (AMD EPYC, Intel Xeon).", "r²SCAN+rVV10 relaxation of the stack in our DFT code, 16 runs (199 atoms): 60 to 195 s each on 16 vCPUs (AMD EPYC, Intel Xeon)."]}